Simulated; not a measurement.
{"formula": "C20H20S2", "space_group": "P-1", "property": "effective masses", "method": {"name": "r²SCAN+rVV10 without spin–orbit coupling or phonons, as the bare bands' conductivity masses, averaged over each edge's carriers at 300 K", "program": "The DFT code and BoltzTraP2 26.3.1"}, "notes": ["A carrier's mass is the harmonic mean over directions.", "The distance to the next band is the least at one k-point, among the states within 0.1 eV of the edge.", "Values are capped at 50 mₑ. A heavier mass is only rough, and the interpolation's noise can make it far too light.", "Coordinates of k are in the reciprocal axes of the conventional cell.", "The remaining notes are on the crystal's structure and ground state.", "In a crystal of molecules, the gap in r²SCAN+rVV10 was typically 35 to 45% narrower than by G₀W₀ in our tests."], "structure": {"cell": {"a": 4.493, "b": 7.198, "c": 12.607, "alpha": 77.5, "beta": 84.03, "gamma": 81.85}, "sites": [["C", "2i", 0.0312, 0.1215, 0.1352], ["C", "2i", 0.0954, 0.6859, 0.7281], ["C", "2i", 0.0877, 0.4483, 0.2167], ["C", "2i", 0.1271, 0.8496, 0.7679], ["C", "2i", 0.1491, 0.1322, 0.612], ["C", "2i", 0.2165, 0.2557, 0.0792], ["C", "2i", 0.2466, 0.4216, 0.1185], ["C", "2i", 0.3181, 0.9963, 0.7033], ["C", "2i", 0.3364, 0.2838, 0.5461], ["C", "2i", 0.4432, 0.5367, 0.0452], ["H", "2i", 0.0086, -0.0042, 0.1037], ["H", "2i", 0.0607, 0.8001, 0.3527], ["H", "2i", 0.0802, 0.0476, 0.5584], ["H", "2i", 0.1063, 0.5749, 0.248], ["H", "2i", 0.2217, 0.6644, 0.6526], ["H", "2i", 0.215, 0.3768, 0.4798], ["H", "2i", 0.3884, 0.0797, 0.7572], ["H", "2i", 0.399, 0.3739, 0.5978], ["H", "2i", 0.5246, 0.9245, 0.6681], ["H", "2i", 0.5454, 0.2167, 0.5104], ["S", "2i", 0.4305, 0.2465, 0.9562]], "relaxed_in": "r²SCAN+rVV10", "starting_structure": "a measured one from the Crystallography Open Database"}, "values": {"electron_mass_mₑ": 5.4, "electron_masses_by_direction_mₑ": {"at 7° from a": 2.3, "at 18° from the normal to the ab plane": 8.8, "at 18° from b": "over 50"}, "electron_density_of_states_mass_mₑ": 5.1, "effective_density_of_conduction_states_at_300_K_per_cm3": 2.9e+20, "conduction_bottom_at": "zone-boundary point k = (0.5, 0.5, 0)", "distance_to_the_next_conduction_band_eV": 0.63, "hole_mass_mₑ": 4.5, "hole_masses_by_direction_mₑ": {"along a": 1.6, "at 22° from [01−1]": "over 50", "at 13° from [011]": "over 50"}, "hole_density_of_states_mass_mₑ": 6.9, "effective_density_of_valence_states_at_300_K_per_cm3": 4.6e+20, "valence_top_at": "zone-boundary point k = (0.5, 0, 0.5)", "distance_to_the_next_valence_band_eV": 0.45}, "ground_state": {"method": "r²SCAN+rVV10", "program": "dft", "energy_above_hull_meV_per_atom": 103, "magnetic_order": "none"}, "notes_on_the_results": {"notes": ["Electrons, whose edge lies at the zone-boundary point k = (0.5, 0.5, 0): 2.33 mₑ at 7° from a, 8.84 at 18° from the normal to the ab plane and 69 at 18° from b, with a harmonic mean of 5.38. Their density-of-states mass, with all bands and valleys, is 5.12 mₑ. At the edge's own wavevector, the next band lies 0.86 eV higher. Among the states within 0.1 eV of the edge, that vertical distance falls to about 0.63 eV.", "The valence band comes within 0.02 eV of its top at the zone-boundary point k = (0.5, 0.5, 0) too.", "Holes, whose edge lies at the zone-boundary point k = (0.5, 0, 0.5): 1.57 mₑ along a, 65 at 22° from [01−1] and 160 at 13° from [011], with a harmonic mean of 4.54. Their band comes within 0.02 eV of that edge at the zone-boundary point k = (0.5, 0.5, 0), where the gap counts as direct. Their density-of-states mass, with all bands and valleys, is 6.91 mₑ. At the edge's own wavevector, the next band lies 0.50 eV lower. Among the states within 0.1 eV of the edge, that vertical distance falls to about 0.45 eV.", "The remaining notes are on the crystal's structure and ground state.", "Its volume ends 7% smaller than in the measured structure from which it began. The calculation leaves out thermal and zero-point expansion."], "on_the_method": {"known_error": "We have no test on crystals of molecules or on bands as narrow as its electrons' and holes', whose masses depend strongly on the functional, and whose real carriers often hop as small polarons."}}, "run_times": {"this_property": ["r²SCAN+rVV10 single point with band energies, 4 runs (42 atoms, 30 k-points): from 17 s (bands at 82 k-points) to 23 s (bands at 320 k-points) on 16 vCPUs (AMD EPYC), summing to 80 s.", "BoltzTraP2, band interpolation and Boltzmann transport (42 atoms, 3 bands, 256 irreducible k-points): 3 s on 4 vCPUs (AMD EPYC).", "Together these used 22 vCPU-minutes."]}}